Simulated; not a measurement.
{"formula": "FePtSbO6", "space_group": "P-31c", "property": "surface energy and band edges", "of": {"face": "(1 0 -1 0)", "termination": "half a plane of Fe2O4, with PtSbO4 at 1.50 Å beneath it as cut"}, "method": {"name": "r²SCAN+U (U = 2.5 eV on Fe) on a slab, with HSE06 for the band edges that are marked so", "program": "dft", "known_error": "Magnets with a gap are untested, and on ten faces of other crystals ionisation energies were on average 0.8 eV too low in r²SCAN and 0.4 eV off in HSE06, and up to 1.7 and 1.1 too low. No slab in those tests had a U."}, "notes": ["The slab was started in the crystal's magnetic order, and no other was tried at the face.", "The band edges are the crystal's own, and leave out the face's states in the gap.", "The moments are sizes, for each element's outermost atoms, however deep those lie. Each is within a sphere whose radius is about 0.4 of its atom's shortest bond, so a change in that bond at the face changes the value by that alone.", "The cut leaves half of one plane on each side, and a face that ends in a whole plane can have very different values.", "The cut breaks 9.0 Fe–O (2.06 Å), 4.5 Pt–O (2.01 Å) and 4.5 Sb–O (1.99 Å) bonds per nm², for the two new faces together.", "With a U, the d or f electrons at a face may have several states, and no other was sought.", "The slab is bare and stoichiometric. A learned potential (PET-OMat) chose its cut and starting positions, from which r²SCAN+U relaxed it, with its middle held. A reconstruction may have been missed.", "The values leave out spin–orbit coupling.", "The remaining notes are on the crystal's structure and ground state.", "In our tests on oxides, the gap in r²SCAN with a U missed measured ones by 0.5 eV on average, and was about as often too wide as too narrow.", "r²SCAN+U can choose the wrong magnetic order, or give one to a crystal that really has none."], "structure": {"cell": {"a": 5.134, "c": 8.672}, "sites": [["Fe", "2b", 0, 0, 0], ["Pt", "2c", "1/3", "2/3", 0.25], ["Sb", "2d", "2/3", "1/3", 0.25], ["O", "12i", 0.0025, 0.3404, 0.6277]], "relaxed_in": "r²SCAN+U (U = 2.5 eV on Fe)", "starting_structure": "a calculated one from the Alexandria database", "slab": {"atoms": 90, "thickness_A": 22.2, "surface_cell": {"a": 5.13, "b": 8.67, "gamma": 90.0}}}, "values": {"surface_energy_J_per_m2": 1.85, "ionisation_energy_eV": 6.5, "electron_affinity_eV": 4.93, "ionisation_energy_hse06_eV": 7.35, "electron_affinity_hse06_eV": 4.66, "gap_at_face_eV": 0.73, "filled_surface_states_above_valence_top_eV": 0.32, "empty_surface_states_below_conduction_bottom_eV": 0.52, "tensile_surface_stress_averaged_over_directions_N_per_m": -0.9, "outer_atoms_move_out_from_slab_middle_A": {"O": 0.0, "Fe": -0.36}, "moment_within_spheres_of_topmost_atoms_μB": {"Fe": 3.69}, "their_moment_within_spheres_in_the_crystal_μB": {"Fe": 4.06}}, "ground_state": {"method": "r²SCAN+U", "program": "dft", "energy_above_hull_meV_per_atom": 64, "magnetic_order": "antiferromagnetic"}, "notes_on_the_results": {"notes": ["Another cut of this face gives 1.85 J/m²."]}, "run_times": {"this_property": ["The learned potential PET-OMat, first guess at the structure, which DFT may not use (18 atoms): 8 s on 4 vCPUs (Intel Xeon).", "The learned potential PET-OMat, screening and relaxations of candidate slabs, 4 runs: from 83 s (at most 96 atoms, 1 face) to 6.5 min (at most 96 atoms, 11 faces) on 16 vCPUs, summing to 13 min.", "r²SCAN+U relaxation in a fixed cell, 9 runs (spin-polarised, cell with vacuum): from 61 s (54 atoms, 8 k-points, 7 steps) to 13 min (72 atoms, 40 k-points, 14 steps) on 16 vCPUs, summing to 38 min.", "r²SCAN+U single point, 15 runs (spin-polarised): from 27 s (18 atoms, 198 k-points) to 11 min (108 atoms, 77 k-points, cell with vacuum) on 16 vCPUs, summing to 39 min.", "r²SCAN+U single point with band energies, 4 runs (spin-polarised, cell with vacuum): from 3.8 min (90 atoms, 24 k-points, bands at 29 k-points) to 11 min (108 atoms, 77 k-points, bands at 29 k-points) on 16 vCPUs (AMD EPYC), summing to 25 min.", "r²SCAN+U single point with band energies (18 atoms, 48 k-points, bands at 1 k-point, spin-polarised): 13 s on 4 vCPUs (AMD EPYC).", "HSE06 single point with band energies (18 atoms, 48 k-points, bands at 2 k-points, spin-polarised): 49 s on 16 vCPUs (AMD EPYC).", "HSE06 single point, 4 runs (spin-polarised, cell with vacuum): from 4.6 min (54 atoms, 8 k-points) to 23 min (72 atoms, 12 k-points) on 16 vCPUs, summing to 46 min.", "Together these used 43 vCPU-hours.", "These runs were for 4 cuts of its faces together."]}}